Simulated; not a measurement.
{"series": "Wet etching of Si(SiH₃)₃–Cl, with 1 further water molecule", "what_changes": "the etchant", "about": "These values are gathered from the members' own records, and the series may have further members that aren't given here. A pair of members is compared in the methods that have both. The methods disagree on it if two put it in opposite orders, each by more than any stated margin, and it's otherwise too close to tell if one is within that margin. Signs are counted likewise. A percentage is null where the mean size is within the margin. Agreement between methods doesn't show that they're right.", "quantities": [{"quantity": "the free-energy barrier at 25 °C, in kJ/mol, as the largest rise from the separate reactants, their complex or an intermediate", "methods_and_checks": ["Each cluster is a free molecule, whose name gives the bond that breaks after a dash, or as atoms 1 and 2 of its SMILES, and one step's rate isn't a film's etch rate. The functionals' values are def2-TZVPD single points by PySCF 2.15.1, in SMD water unless another continuum is named, on B3LYP-D4's structures, which a learned potential proposed, and with B3LYP-D4's vibrations. Any CCSD(T) is Psi4 1.11's DLPNO, with MP2's correction to the basis limit and ωB97M-V's solvation. The separate reactants are the cluster alone, and the etchant with its waters, each at 1 mol/L but for water, which is pure. Every method's barrier is along the path whose top is the lowest found by ωB97M-V, though it may start from a minimum beside that path, and every method's highest free energy is on that same path, which needn't be the lowest by the other methods. These calculations missed their check against measurements. ωB97M-V's barriers are 13 kJ/mol (17%) off on average for molecules in water, and order 49 of 53 clearly different pairs rightly, but its differences are about as far off as the measured ones are large. Against films' etch rates it's 27 kJ/mol (30%) off for Si, Ge and their compounds, and 44 (54%) too low for metals' oxides. It orders only 24 of 35 clear pairs of films rightly, and wrongly makes nitride faster than silica in dilute HF, and Ge slower than Si in H₂O₂.", {"for": ["OH⁻", "H₃O⁺ (hydrolysis)", "F⁻", "HF₂⁻"], "about": "The continuum alone hydrates a small ion too weakly, so with few waters the separate reactants lie too high, by tens of kJ/mol where there are none, and the levels above them are too low. The barrier can still be much higher, with so little water to carry a proton or hydrate the group that leaves."}, {"for": ["OH⁻", "H₃O⁺ (hydrolysis)"], "about": "Water's own path also runs in such a bath, so a barrier above water's doesn't mean that this etchant slows the step."}], "members": [{"member": "water", "note": "Direct. Its record lists a doubt.", "ωB97M-V": 84.3, "PBE0-D3(BJ)": 88.4, "r²SCAN-D4": 82.5, "LC-ωPBE-D3(BJ)": 89.8, "CCSD(T)": 98.6, "ωB97M-V in C-PCM": 82.7}, {"member": "OH⁻", "note": "Direct. Its record lists a doubt.", "ωB97M-V": 28.5, "PBE0-D3(BJ)": 33.4, "r²SCAN-D4": 28.7, "LC-ωPBE-D3(BJ)": 32.1, "CCSD(T)": 32.9, "ωB97M-V in C-PCM": 30.1}, {"member": "H₃O⁺ (hydrolysis)", "note": "Direct. Its record lists a doubt.", "ωB97M-V": 116.0, "PBE0-D3(BJ)": 120.1, "r²SCAN-D4": 120.9, "LC-ωPBE-D3(BJ)": 119.0, "CCSD(T)": 123.1, "ωB97M-V in C-PCM": 120.3}, {"member": "HF", "note": "Associative.", "ωB97M-V": 42.2, "PBE0-D3(BJ)": 52.4, "r²SCAN-D4": 45.6, "LC-ωPBE-D3(BJ)": 51.8, "CCSD(T)": 57.4, "ωB97M-V in C-PCM": 61.8}, {"member": "F⁻", "note": "Associative. Its record lists a doubt.", "ωB97M-V": 22.3, "PBE0-D3(BJ)": 28.1, "r²SCAN-D4": 21.5, "LC-ωPBE-D3(BJ)": 27.9, "CCSD(T)": 26.8, "ωB97M-V in C-PCM": 26.2}, {"member": "HF₂⁻", "note": "Associative.", "ωB97M-V": 15.2, "PBE0-D3(BJ)": 27.2, "r²SCAN-D4": 20.7, "LC-ωPBE-D3(BJ)": 26.0, "CCSD(T)": 22.7, "ωB97M-V in C-PCM": 17.1}], "agreement": {"margin": 4.0, "all methods": {"on_each_member's_sign": {"agree": 6, "disagree": 0}, "on_each_pair's_order": {"agree": 13, "disagree": 0, "too_close_to_tell": 2}}, "PBE0-D3(BJ) against ωB97M-V": {"on_each_member's_sign": {"agree": 6, "disagree": 0}, "on_each_pair's_order": {"agree": 14, "disagree": 0, "too_close_to_tell": 1}, "mean_difference": 6.85, "mean_absolute_difference_as_percent_of_the_mean_size": 13.3, "mean_absolute_difference_in_changes_between_members_as_percent_of_their_mean_size": 8.3}, "r²SCAN-D4 against ωB97M-V": {"on_each_member's_sign": {"agree": 6, "disagree": 0}, "on_each_pair's_order": {"agree": 14, "disagree": 0, "too_close_to_tell": 1}, "mean_difference": 1.9, "mean_absolute_difference_as_percent_of_the_mean_size": 5.4, "mean_absolute_difference_in_changes_between_members_as_percent_of_their_mean_size": 8.1}, "LC-ωPBE-D3(BJ) against ωB97M-V": {"on_each_member's_sign": {"agree": 6, "disagree": 0}, "on_each_pair's_order": {"agree": 14, "disagree": 0, "too_close_to_tell": 1}, "mean_difference": 6.35, "mean_absolute_difference_as_percent_of_the_mean_size": 12.4, "mean_absolute_difference_in_changes_between_members_as_percent_of_their_mean_size": 8.1}, "CCSD(T) against ωB97M-V": {"on_each_member's_sign": {"agree": 6, "disagree": 0}, "on_each_pair's_order": {"agree": 15, "disagree": 0}, "mean_difference": 8.83, "mean_absolute_difference_as_percent_of_the_mean_size": 17.2, "mean_absolute_difference_in_changes_between_members_as_percent_of_their_mean_size": 11.9}, "ωB97M-V in C-PCM against ωB97M-V": {"on_each_member's_sign": {"agree": 6, "disagree": 0}, "on_each_pair's_order": {"agree": 14, "disagree": 0, "too_close_to_tell": 1}, "mean_difference": 4.95, "mean_absolute_difference_as_percent_of_the_mean_size": 10.7, "mean_absolute_difference_in_changes_between_members_as_percent_of_their_mean_size": 16.5}}}, {"quantity": "the path's highest free energy above the separate reactants at 25 °C, in kJ/mol", "methods_and_checks": ["Each cluster is a free molecule, whose name gives the bond that breaks after a dash, or as atoms 1 and 2 of its SMILES, and one step's rate isn't a film's etch rate. The functionals' values are def2-TZVPD single points by PySCF 2.15.1, in SMD water unless another continuum is named, on B3LYP-D4's structures, which a learned potential proposed, and with B3LYP-D4's vibrations. Any CCSD(T) is Psi4 1.11's DLPNO, with MP2's correction to the basis limit and ωB97M-V's solvation. The separate reactants are the cluster alone, and the etchant with its waters, each at 1 mol/L but for water, which is pure. Every method's barrier is along the path whose top is the lowest found by ωB97M-V, though it may start from a minimum beside that path, and every method's highest free energy is on that same path, which needn't be the lowest by the other methods. These calculations missed their check against measurements. ωB97M-V's barriers are 13 kJ/mol (17%) off on average for molecules in water, and order 49 of 53 clearly different pairs rightly, but its differences are about as far off as the measured ones are large. Against films' etch rates it's 27 kJ/mol (30%) off for Si, Ge and their compounds, and 44 (54%) too low for metals' oxides. It orders only 24 of 35 clear pairs of films rightly, and wrongly makes nitride faster than silica in dilute HF, and Ge slower than Si in H₂O₂.", {"for": ["OH⁻", "H₃O⁺ (hydrolysis)", "F⁻", "HF₂⁻"], "about": "The continuum alone hydrates a small ion too weakly, so with few waters the separate reactants lie too high, by tens of kJ/mol where there are none, and the levels above them are too low. The barrier can still be much higher, with so little water to carry a proton or hydrate the group that leaves."}, {"for": ["OH⁻", "H₃O⁺ (hydrolysis)"], "about": "Water's own path also runs in such a bath, so a barrier above water's doesn't mean that this etchant slows the step."}], "members": [{"member": "water", "ωB97M-V": 84.3, "PBE0-D3(BJ)": 88.4, "r²SCAN-D4": 82.5, "LC-ωPBE-D3(BJ)": 89.8, "CCSD(T)": 98.6, "ωB97M-V in C-PCM": 82.7}, {"member": "OH⁻", "ωB97M-V": 28.5, "PBE0-D3(BJ)": 33.4, "r²SCAN-D4": 28.7, "LC-ωPBE-D3(BJ)": 32.1, "CCSD(T)": 32.9, "ωB97M-V in C-PCM": 30.1}, {"member": "H₃O⁺ (hydrolysis)", "ωB97M-V": 116.0, "PBE0-D3(BJ)": 120.1, "r²SCAN-D4": 120.9, "LC-ωPBE-D3(BJ)": 119.0, "CCSD(T)": 123.1, "ωB97M-V in C-PCM": 120.3}, {"member": "HF", "ωB97M-V": 42.2, "PBE0-D3(BJ)": 52.4, "r²SCAN-D4": 45.6, "LC-ωPBE-D3(BJ)": 51.8, "CCSD(T)": 57.4, "ωB97M-V in C-PCM": 61.8}, {"member": "F⁻", "ωB97M-V": 22.3, "PBE0-D3(BJ)": 28.1, "r²SCAN-D4": 21.5, "LC-ωPBE-D3(BJ)": 27.9, "CCSD(T)": 26.8, "ωB97M-V in C-PCM": 26.2}, {"member": "HF₂⁻", "ωB97M-V": 15.2, "PBE0-D3(BJ)": 27.2, "r²SCAN-D4": 20.7, "LC-ωPBE-D3(BJ)": 26.0, "CCSD(T)": 22.7, "ωB97M-V in C-PCM": 17.1}], "agreement": {"margin": 4.0, "all methods": {"on_each_member's_sign": {"agree": 6, "disagree": 0}, "on_each_pair's_order": {"agree": 13, "disagree": 0, "too_close_to_tell": 2}}, "PBE0-D3(BJ) against ωB97M-V": {"on_each_member's_sign": {"agree": 6, "disagree": 0}, "on_each_pair's_order": {"agree": 14, "disagree": 0, "too_close_to_tell": 1}, "mean_difference": 6.85, "mean_absolute_difference_as_percent_of_the_mean_size": 13.3, "mean_absolute_difference_in_changes_between_members_as_percent_of_their_mean_size": 8.3}, "r²SCAN-D4 against ωB97M-V": {"on_each_member's_sign": {"agree": 6, "disagree": 0}, "on_each_pair's_order": {"agree": 14, "disagree": 0, "too_close_to_tell": 1}, "mean_difference": 1.9, "mean_absolute_difference_as_percent_of_the_mean_size": 5.4, "mean_absolute_difference_in_changes_between_members_as_percent_of_their_mean_size": 8.1}, "LC-ωPBE-D3(BJ) against ωB97M-V": {"on_each_member's_sign": {"agree": 6, "disagree": 0}, "on_each_pair's_order": {"agree": 14, "disagree": 0, "too_close_to_tell": 1}, "mean_difference": 6.35, "mean_absolute_difference_as_percent_of_the_mean_size": 12.4, "mean_absolute_difference_in_changes_between_members_as_percent_of_their_mean_size": 8.1}, "CCSD(T) against ωB97M-V": {"on_each_member's_sign": {"agree": 6, "disagree": 0}, "on_each_pair's_order": {"agree": 15, "disagree": 0}, "mean_difference": 8.83, "mean_absolute_difference_as_percent_of_the_mean_size": 17.2, "mean_absolute_difference_in_changes_between_members_as_percent_of_their_mean_size": 11.9}, "ωB97M-V in C-PCM against ωB97M-V": {"on_each_member's_sign": {"agree": 6, "disagree": 0}, "on_each_pair's_order": {"agree": 14, "disagree": 0, "too_close_to_tell": 1}, "mean_difference": 4.95, "mean_absolute_difference_as_percent_of_the_mean_size": 10.7, "mean_absolute_difference_in_changes_between_members_as_percent_of_their_mean_size": 16.5}}}, {"quantity": "the free energy of the whole reaction with the neutral reagent, between separate molecules with no explicit water at 25 °C, in kJ/mol", "methods_and_checks": ["Each cluster is a free molecule, whose name gives the bond that breaks after a dash, or as atoms 1 and 2 of its SMILES, and one step's rate isn't a film's etch rate. The functionals' values are def2-TZVPD single points by PySCF 2.15.1, in SMD water unless another continuum is named, on B3LYP-D4's structures, which a learned potential proposed, and with B3LYP-D4's vibrations. Any CCSD(T) is Psi4 1.11's DLPNO, with MP2's correction to the basis limit and ωB97M-V's solvation. The separate reactants are the cluster alone, and the etchant with its waters, each at 1 mol/L but for water, which is pure.", "Against eight measured equilibria, ωB97M-V's net reactions are 28 kJ/mol (109%) too favourable for the four in which HF replaces a borate's OH, and 6 (47%) off on average for the rest.", {"for": ["HF"], "about": "Against the NBS tables (Wagman et al., J. Phys. Chem. Ref. Data 11, Suppl. 2, 1982), ωB97M-V in SMD hydrates a lone HF 14 kJ/mol (43%) too weakly, and a water 4 kJ/mol (16%) too strongly, which by itself makes the side with HF too high."}], "members": [{"member": "water", "ωB97M-V": 22.1, "PBE0-D3(BJ)": 27.0, "r²SCAN-D4": 20.6, "LC-ωPBE-D3(BJ)": 23.1, "CCSD(T)": 24.1, "ωB97M-V in C-PCM": 15.8}, {"member": "HF", "ωB97M-V": -9.4, "PBE0-D3(BJ)": -1.6, "r²SCAN-D4": -11.5, "LC-ωPBE-D3(BJ)": -6.6, "CCSD(T)": -6.7, "ωB97M-V in C-PCM": -12.8}], "agreement": {"margin": 4.0, "all methods": {"on_each_member's_sign": {"agree": 1, "disagree": 0, "too_close_to_tell": 1}, "on_each_pair's_order": {"agree": 1, "disagree": 0}}, "PBE0-D3(BJ) against ωB97M-V": {"on_each_member's_sign": {"agree": 1, "disagree": 0, "too_close_to_tell": 1}, "on_each_pair's_order": {"agree": 1, "disagree": 0}, "mean_difference": 6.35, "mean_absolute_difference_as_percent_of_the_mean_size": 40.3, "mean_absolute_difference_in_changes_between_members_as_percent_of_their_mean_size": 9.2}, "r²SCAN-D4 against ωB97M-V": {"on_each_member's_sign": {"agree": 2, "disagree": 0}, "on_each_pair's_order": {"agree": 1, "disagree": 0}, "mean_difference": -1.8, "mean_absolute_difference_as_percent_of_the_mean_size": 11.4, "mean_absolute_difference_in_changes_between_members_as_percent_of_their_mean_size": 1.9}, "LC-ωPBE-D3(BJ) against ωB97M-V": {"on_each_member's_sign": {"agree": 2, "disagree": 0}, "on_each_pair's_order": {"agree": 1, "disagree": 0}, "mean_difference": 1.9, "mean_absolute_difference_as_percent_of_the_mean_size": 12.1, "mean_absolute_difference_in_changes_between_members_as_percent_of_their_mean_size": 5.7}, "CCSD(T) against ωB97M-V": {"on_each_member's_sign": {"agree": 2, "disagree": 0}, "on_each_pair's_order": {"agree": 1, "disagree": 0}, "mean_difference": 2.35, "mean_absolute_difference_as_percent_of_the_mean_size": 14.9, "mean_absolute_difference_in_changes_between_members_as_percent_of_their_mean_size": 2.2}, "ωB97M-V in C-PCM against ωB97M-V": {"on_each_member's_sign": {"agree": 2, "disagree": 0}, "on_each_pair's_order": {"agree": 1, "disagree": 0}, "mean_difference": -4.85, "mean_absolute_difference_as_percent_of_the_mean_size": 30.8, "mean_absolute_difference_in_changes_between_members_as_percent_of_their_mean_size": 9.2}}}]}